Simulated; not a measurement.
{"material": "amorphous SiO₂/largely crystalline HfO₂ with an oxide layer of 50% B and 50% La", "family": "dipole layers between amorphous silica and largely crystalline hafnia", "design": {"dopant": "B", "codopant": "La", "share": 50}, "added_cations_1e14_per_cm2": {"B": 3.63, "La": 3.63}, "method": "Learned potentials made this structure. NEP89 quenched the two films, and PET-MAD relaxed them, and then, with every mass set to 25 u, melted the middle of the stack at 5000 K, held it at 3200 K for 4.5 ps, cooled it to 1400 K in 9 ps and then to 100 K, and relaxed it. r²SCAN at 500 eV (PAW, Γ point, dipole correction) then relaxed it for up to 12 steps, towards 0.12 eV/Å. Atoms tagged 0 stayed where the potentials put them, and those tagged 2 moved as one body. The undoped stacks' and crystalline oxides' values were calculated beforehand in the DFT code, with the same PAW files. A threshold shift is the vacuum step of a blank, which is the same stack with a layer of HfO₂, less this stack's.", "check_against_measurements": "This method missed its check: for six elements, differences between mean shifts were 0.32 V off, where 0.25 was allowed and predicting no change gives 0.44. That supports a large change's direction, and not its size. The other quantities are unchecked.", "limits": "There is no silicon channel, gate metal or fixed charge, and the layer was put at the interface by hand. The potentials have no explicit long-range electrostatics. PET-MAD's energies favour large dipoles more than r²SCAN's do, so it probably exaggerates differences between layers. The slab's free faces can set its gap. The melt's height is fixed by an assumed volume for each oxide, which the added thickness mostly repeats.", "note": "This is one small glass. Its step scatters from glass to glass by 0.6 to 1.2 V, depending on the layer, so only the mean of many is a prediction. A state's shares are as the DFT code divides it among the atoms, and another division would give other shares.", "zero_of_the_shifts": "The blank only adds HfO₂ to HfO₂, which should shift nothing, yet its vacuum step lies 0.26 ± 0.05 V from that of the stack with no layer, for an unknown cause. So the zero of these shifts is unsure by about that much, and those from the blank were mostly more negative than the measured ones.", "threshold_shift_of_all_cells_V": {"mean": -0.439, "standard_error": 0.071, "cells": 127, "mean_from_the_stack_with_no_layer": -0.179}, "r2SCAN": {"vacuum_step_hafnia_less_silica_eV": -0.604, "slab_gap_eV": 4.143, "highest_filled_state_shares": {"O": 0.94, "Si": 0.0, "Hf": 0.02, "B": 0.03, "La": 0.01}, "lowest_empty_state_shares": {"O": 0.39, "Si": 0.0, "Hf": 0.61, "B": 0.0, "La": 0.0}, "threshold_shift_V": -1.187, "largest_force_left_eV_per_angstrom": 0.712, "dopants": {"B": {"effective_coordination_number": 2.96, "oxygen_bond_angstrom": 1.367, "share_of_its_oxygens_on_Si": 0.0, "share_of_its_oxygens_on_Hf": 0.5}, "La": {"effective_coordination_number": 5.53, "oxygen_bond_angstrom": 2.434, "share_of_its_oxygens_on_Si": 0.15, "share_of_its_oxygens_on_Hf": 0.7}}, "Si_O_Si_bridges": 48, "oxygens_on_one_Si": 1, "O_O_bonds": 0}, "structure_from_the_learned_potentials": {"cell_angstrom": [10.5, 10.5, 29.0], "elements": "O O Si O Si O Si O O O O Si O Si O O Si O O O O O O Si O O O O Si O O O Si Si Si O O Si O O Si O Si O O Si Si O O Si O Si Si O Si Si O O O O O O O O O O O Si O O Si Si Hf O O Hf O Hf Hf O O O O O O Hf O Hf O O O O O Hf Hf O Hf Hf O O Hf Hf O O Hf Hf Hf O O Hf O Hf O O O O O O Hf Hf O O O Hf O Hf O O O O O O O O O O O O Hf O O O Hf Hf O B La La O O O B O O O O O O La O B O B La", "tags": "11100011000100101010111111001111011110100100110001010000101110011011010122222211221222221121222212211121121121211122221212121121112111112112112111111111111111111111", "positions_angstrom": [[7.001, 2.568, 10.265], [1.833, 5.926, 11.863], [0.588, 6.223, 10.813], [10.055, 2.446, 8.918], [4.059, 4.326, 5.968], [10.076, 6.903, 7.759], [3.401, 6.101, 11.337], [7.924, 1.167, 12.268], [9.13, 8.247, 5.881], [6.52, 6.773, 7.722], [8.006, 0.011, 5.813], [4.365, 8.794, 10.55], [5.602, 4.932, 5.902], [1.937, 6.441, 5.66], [1.143, 7.318, 9.724], [5.473, 0.71, 6.55], [6.345, 5.351, 12.258], [7.048, 4.171, 7.954], [7.228, 6.81, 12.159], [9.766, 10.467, 7.666], [8.991, 0.284, 10.055], [5.595, 8.056, 9.869], [3.553, 9.513, 9.341], [3.006, 0.543, 9.259], [4.852, 3.567, 9.364], [9.825, 6.899, 11.553], [3.003, 5.303, 5.122], [2.064, 6.485, 7.285], [8.962, 0.104, 11.622], [6.254, 5.529, 13.957], [2.096, 3.369, 9.276], [3.34, 5.629, 9.797], [3.913, 1.186, 6.394], [8.361, 7.57, 11.326], [6.43, 3.911, 9.482], [4.718, 9.872, 11.731], [6.262, 9.074, 15.39], [9.46, 9.825, 6.176], [6.644, 5.112, 10.535], [7.665, 1.368, 8.007], [1.809, 9.397, 5.917], [8.097, 7.781, 9.734], [6.841, 5.403, 6.899], [6.835, 9.361, 7.926], [8.466, 9.097, 12.034], [0.587, 3.307, 9.862], [6.793, 7.977, 8.781], [0.389, 10.054, 5.392], [3.007, 0.001, 5.685], [4.173, 0.902, 11.788], [3.948, 2.685, 5.675], [3.446, 4.237, 8.992], [1.074, 7.456, 8.12], [0.328, 6.162, 5.355], [9.141, 1.09, 8.682], [9.542, 6.713, 6.233], [2.624, 0.867, 12.42], [3.537, 4.511, 7.448], [3.947, 1.386, 10.277], [5.351, 1.798, 12.415], [0.095, 4.829, 10.121], [3.166, 1.264, 7.84], [1.465, 8.93, 7.48], [0.714, 2.571, 11.325], [3.505, 7.732, 11.409], [2.218, 7.992, 5.155], [0.003, 0.227, 12.203], [6.829, 2.32, 11.858], [8.254, 5.712, 6.119], [1.542, 0.514, 9.995], [6.946, 0.243, 7.056], [1.24, 1.053, 11.517], [9.802, 8.836, 23.441], [2.798, 2.339, 21.872], [8.047, 4.743, 23.868], [8.05, 0.928, 22.353], [9.796, 2.341, 21.869], [4.549, 0.928, 22.356], [5.945, 6.841, 15.38], [9.231, 1.058, 18.08], [2.798, 7.586, 21.856], [1.05, 9.98, 23.873], [8.013, 6.393, 20.217], [8.053, 9.985, 23.874], [9.8, 5.059, 22.053], [6.3, 8.837, 23.445], [6.298, 10.313, 22.063], [1.051, 6.174, 22.336], [1.101, 8.922, 19.5], [10.023, 8.306, 17.521], [4.546, 9.984, 23.878], [6.86, 1.547, 17.94], [9.805, 7.587, 21.853], [2.8, 3.592, 23.454], [6.299, 3.595, 23.449], [8.047, 2.299, 23.825], [2.634, 2.35, 19.666], [9.798, 3.593, 23.451], [9.801, 10.313, 22.057], [9.955, 2.811, 15.816], [4.073, 0.455, 16.825], [7.799, 5.172, 18.582], [4.551, 2.297, 23.829], [5.967, 4.129, 18.903], [6.302, 8.029, 19.802], [1.05, 0.928, 22.351], [9.727, 2.184, 19.767], [1.074, 6.397, 20.158], [1.049, 7.538, 23.811], [9.768, 7.762, 19.514], [1.05, 4.737, 23.869], [1.322, 5.274, 18.447], [5.467, 9.689, 17.528], [4.517, 8.993, 19.848], [6.3, 5.06, 22.048], [8.052, 7.544, 23.807], [6.295, 2.339, 21.869], [2.801, 5.057, 22.055], [2.841, 7.956, 19.838], [8.05, 6.177, 22.334], [0.704, 3.424, 19.065], [4.551, 4.741, 23.87], [8.159, 4.122, 16.784], [2.799, 8.835, 23.444], [1.013, 1.178, 20.234], [6.442, 2.354, 19.752], [1.045, 2.294, 23.826], [4.61, 6.409, 20.227], [8.094, 8.865, 19.606], [10.132, 0.479, 15.424], [6.302, 7.59, 21.855], [4.737, 1.821, 15.685], [8.296, 3.604, 19.704], [2.719, 1.183, 18.062], [1.185, 5.711, 16.572], [4.174, 7.43, 14.712], [4.553, 7.544, 23.807], [7.996, 1.151, 20.336], [4.578, 5.518, 18.335], [2.799, 10.312, 22.06], [9.524, 5.017, 15.076], [4.545, 1.662, 20.103], [4.55, 6.176, 22.334], [10.01, 6.707, 16.103], [9.693, 5.95, 18.269], [9.247, 3.999, 15.881], [6.348, 3.302, 15.275], [2.426, 8.452, 14.194], [2.675, 9.9, 15.952], [2.943, 6.77, 18.223], [6.947, 3.732, 12.634], [6.462, 9.598, 16.624], [7.741, 10.085, 16.943], [3.115, 4.142, 18.786], [6.344, 6.774, 18.183], [8.024, 7.248, 15.621], [5.246, 5.261, 16.424], [0.208, 8.048, 14.797], [8.596, 9.348, 14.718], [8.052, 1.582, 15.033], [9.361, 1.633, 15.411], [4.643, 5.431, 12.085], [7.937, 0.755, 17.697], [0.731, 10.247, 17.45]]}, "structure_after_r2SCAN": {"cell_angstrom": [10.5, 10.5, 29.0], "elements": "O O Si O Si O Si O O O O Si O Si O O Si O O O O O O Si O O O O Si O O O Si Si Si O O Si O O Si O Si O O Si Si O O Si O Si Si O Si Si O O O O O O O O O O O Si O O Si Si Hf O O Hf O Hf Hf O O O O O O Hf O Hf O O O O O Hf Hf O Hf Hf O O Hf Hf O O Hf Hf Hf O O Hf O Hf O O O O O O Hf Hf O O O Hf O Hf O O O O O O O O O O O O Hf O O O Hf Hf O B La La O O O B O O O O O O La O B O B La", "tags": "11100011000100101010111111001111011110100100110001010000101110011011010122222211221222221121222212211121121121211122221212121121112111112112112111111111111111111111", "positions_angstrom": [[7.03, 2.616, 10.313], [1.794, 5.933, 11.864], [0.564, 6.226, 10.799], [10.055, 2.446, 8.918], [4.059, 4.326, 5.968], [10.076, 6.903, 7.759], [3.356, 6.128, 11.313], [8.05, 1.214, 12.264], [9.13, 8.247, 5.881], [6.52, 6.773, 7.722], [8.006, 0.011, 5.813], [4.381, 8.799, 10.544], [5.602, 4.932, 5.902], [1.937, 6.441, 5.66], [1.111, 7.342, 9.724], [5.473, 0.71, 6.55], [6.281, 5.382, 12.299], [7.048, 4.171, 7.954], [7.203, 6.827, 12.219], [9.766, 10.467, 7.666], [8.988, 0.258, 10.031], [5.613, 8.054, 9.871], [3.603, 9.522, 9.312], [3.08, 0.558, 9.271], [4.861, 3.593, 9.371], [9.796, 6.879, 11.558], [3.003, 5.303, 5.122], [2.064, 6.485, 7.285], [9.057, 0.102, 11.594], [5.964, 5.547, 13.984], [2.108, 3.337, 9.272], [3.263, 5.627, 9.774], [3.913, 1.186, 6.394], [8.333, 7.563, 11.345], [6.438, 3.949, 9.51], [4.755, 9.874, 11.721], [5.481, 9.32, 15.545], [9.46, 9.825, 6.176], [6.628, 5.161, 10.549], [7.665, 1.368, 8.007], [1.809, 9.397, 5.917], [8.093, 7.765, 9.743], [6.841, 5.403, 6.899], [6.835, 9.361, 7.926], [8.455, 9.125, 11.993], [0.596, 3.306, 9.858], [6.793, 7.977, 8.781], [0.389, 10.054, 5.392], [3.007, 0.001, 5.685], [4.241, 0.913, 11.79], [3.948, 2.685, 5.675], [3.441, 4.233, 8.998], [1.074, 7.456, 8.12], [0.328, 6.162, 5.355], [9.141, 1.09, 8.682], [9.542, 6.713, 6.233], [2.702, 1.033, 12.408], [3.537, 4.511, 7.448], [4.071, 1.372, 10.258], [5.44, 1.775, 12.451], [0.106, 4.836, 10.079], [3.166, 1.264, 7.84], [1.465, 8.93, 7.48], [0.699, 2.584, 11.324], [3.481, 7.732, 11.312], [2.218, 7.992, 5.155], [0.091, 0.195, 12.141], [6.907, 2.383, 11.922], [8.254, 5.712, 6.119], [1.622, 0.553, 10.003], [6.946, 0.243, 7.056], [1.312, 1.09, 11.52], [9.072, 9.22, 23.213], [2.068, 2.723, 21.644], [7.317, 5.127, 23.64], [7.32, 1.313, 22.124], [9.066, 2.725, 21.641], [3.819, 1.313, 22.128], [5.406, 6.915, 15.314], [8.602, 1.503, 17.827], [2.068, 7.97, 21.628], [0.32, 10.365, 23.645], [7.32, 6.715, 19.971], [7.323, 10.369, 23.646], [9.07, 5.443, 21.825], [5.57, 9.222, 23.217], [5.568, 10.697, 21.835], [0.321, 6.558, 22.108], [0.304, 9.255, 19.293], [9.094, 8.662, 17.46], [3.816, 10.368, 23.65], [6.228, 1.946, 17.69], [9.075, 7.971, 21.625], [2.07, 3.976, 23.226], [5.569, 3.979, 23.221], [7.317, 2.683, 23.597], [1.894, 2.646, 19.396], [9.068, 3.977, 23.223], [9.071, 10.697, 21.829], [9.084, 3.23, 15.47], [3.431, 0.343, 17.132], [7.091, 5.482, 18.388], [3.821, 2.681, 23.601], [5.252, 4.466, 18.759], [5.455, 8.439, 19.482], [0.32, 1.312, 22.123], [9.048, 2.548, 19.543], [0.373, 6.69, 19.917], [0.32, 7.922, 23.583], [8.951, 8.129, 19.379], [0.32, 5.121, 23.641], [0.587, 5.647, 18.187], [5.157, 9.817, 17.82], [3.599, 9.427, 19.568], [5.57, 5.444, 21.82], [7.322, 7.928, 23.579], [5.565, 2.724, 21.641], [2.071, 5.441, 21.827], [2.007, 8.308, 19.6], [7.32, 6.562, 22.106], [-0.014, 3.776, 18.765], [3.821, 5.125, 23.642], [7.337, 4.575, 16.481], [2.069, 9.219, 23.216], [0.284, 1.557, 20.042], [5.74, 2.675, 19.533], [0.315, 2.678, 23.598], [3.938, 6.833, 19.976], [7.29, 9.198, 19.524], [9.353, 0.897, 15.111], [5.572, 7.974, 21.627], [3.996, 1.627, 15.862], [7.58, 3.937, 19.491], [1.875, 1.416, 17.857], [0.545, 6.348, 16.269], [3.855, 7.463, 14.364], [3.823, 7.928, 23.579], [7.3, 1.497, 20.098], [3.849, 5.8, 18.156], [2.07, 10.696, 21.832], [8.889, 5.468, 14.906], [3.831, 1.93, 19.801], [3.82, 6.56, 22.106], [9.121, 7.176, 15.999], [9.006, 6.223, 18.008], [8.44, 4.443, 15.591], [5.418, 3.316, 15.297], [1.737, 7.772, 14.864], [2.132, 9.643, 16.288], [2.231, 7.078, 17.993], [6.937, 3.811, 12.666], [5.936, 9.82, 16.696], [7.175, 10.464, 16.777], [2.367, 4.466, 18.546], [5.631, 7.051, 17.846], [7.324, 7.672, 15.329], [4.377, 5.379, 16.253], [-0.56, 8.645, 14.928], [7.685, 9.811, 14.451], [7.236, 1.862, 14.824], [8.564, 2.014, 15.133], [4.581, 5.388, 12.011], [7.322, 1.162, 17.476], [-0.057, 10.468, 17.039]]}, "run_times": ["melt and quench of 2 cells with the learned potential PET-MAD, 64 runs (164 atoms): 2,577 to 6,967 s each on 4 vCPUs (AMD EPYC, Intel Xeon).", "r²SCAN relaxation, 128 runs (164 atoms): 108 to 1,309 s each on 16 vCPUs (AMD EPYC, Intel Xeon).", "HSE06 single point, 4 runs (164 atoms): 462 to 639 s each on 16 vCPUs (AMD EPYC)."]}